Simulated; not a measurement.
{"formula": "LaZnAsO", "space_group": "R-3m", "property": "effective masses", "method": {"name": "r²SCAN without spin–orbit coupling or phonons, as the bare bands' conductivity masses, averaged over each edge's carriers at 300 K", "program": "The DFT code and BoltzTraP2 26.3.1", "known_error": "In our tests against HSE06 with spin–orbit coupling, r²SCAN's mean masses were 8% off for the electrons of 12 semiconductors and 13% off for the holes of nine, which were mostly too light."}, "notes": ["A carrier's mass is the harmonic mean over directions.", "The distance to the next band is the least at one k-point, among the states within 0.1 eV of the edge.", "Coordinates of k are in the reciprocal axes of the conventional cell.", "The remaining notes are on the crystal's structure and ground state.", "The gap in r²SCAN is typically 20 to 30% too narrow, by our tests."], "caution": "The crystal's structure or ground state is in some doubt; see the notes after the results.", "structure": {"cell": {"a": 4.102, "c": 32.097}, "sites": [["La", "6c", 0, 0, 0.1196], ["Zn", "6c", 0, 0, 0.3044], ["As", "6c", 0, 0, 0.3857], ["O", "6c", 0, 0, 0.1941]], "relaxed_in": "r²SCAN", "starting_structure": "a calculated one from the Alexandria database"}, "values": {"electron_mass_mₑ": 0.38, "electron_masses_by_direction_mₑ": {"in the ab plane": 0.27, "along c": 2.3}, "electron_density_of_states_mass_mₑ": 0.54, "effective_density_of_conduction_states_at_300_K_per_cm3": 1e+19, "conduction_bottom_at": "zone-boundary point k = (0, 0, 1.5)", "distance_to_the_next_conduction_band_eV": 0.01, "hole_mass_mₑ": 0.55, "hole_masses_by_direction_mₑ": {"in the ab plane": 0.38, "along c": 4.4}, "hole_density_of_states_mass_mₑ": 1.4, "effective_density_of_valence_states_at_300_K_per_cm3": 4.1e+19, "valence_top_at": "zone-boundary point k = (0, 0, 1.5)", "distance_to_the_next_valence_band_eV": 0.0}, "ground_state": {"method": "r²SCAN", "program": "dft", "energy_above_hull_meV_per_atom": 27, "magnetic_order": "none"}, "notes_on_the_results": {"notes": ["Two bands meet at the valence top, to within 5 meV.", "The remaining notes are on the crystal's structure and ground state.", "The crystal lies 27 meV per atom above another structure of this formula, one from the Materials Project in space group P4/nmm."]}, "run_times": {"this_property": ["r²SCAN single point with band energies, 2 runs (8 atoms, 100 k-points): 8 s (bands at 49 k-points) and 19 s (bands at 177 k-points) on 4 vCPUs (AMD EPYC).", "r²SCAN single point with band energies, 4 runs (8 atoms, 100 k-points): from 8 s (bands at 188 k-points) to 15 s (bands at 320 k-points) on 16 vCPUs (AMD EPYC), summing to 43 s.", "BoltzTraP2, band interpolation and Boltzmann transport (8 atoms, 4 bands, 588 irreducible k-points): 44 s on 4 vCPUs (AMD EPYC).", "Together these used 16 vCPU-minutes."]}}